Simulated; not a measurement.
{"formula": "YZn", "space_group": "Cmcm", "property": "a calculation that gave no result", "of": {"calculation": "the spins' linear response", "settings": {"transition": "Curie", "functional": "r2SCAN"}}, "method": {"name": "the spins' linear response, for the crystal as relaxed in r²SCAN", "program": "dft"}, "caution": "The crystal's structure or ground state is in some doubt; see the notes after the results.", "structure": {"cell": {"a": 3.761, "b": 11.31, "c": 4.409}, "sites": [["Y", "4c", 0, 0.1488, 0.25], ["Zn", "4c", 0, 0.432, 0.25]], "relaxed_in": "r²SCAN", "starting_structure": "a calculated one from the Alexandria database"}, "ground_state": {"method": "r²SCAN", "program": "dft", "energy_above_hull_meV_per_atom": 31, "magnetic_order": "ferromagnetic", "kind_of_order_is_decided_in_this_method": false}, "notes_on_the_results": {"notes": ["The calculation in r²SCAN gave no ordering temperature. The response couldn't be completed, as happens where a moment dies on the finer mesh or the state is unstable, so there are no values.", "The remaining notes are on the crystal's structure and ground state.", "The crystal lies 31 meV per atom above another structure of this formula, a measured one (COD 1541248) in space group Pm-3m.", "The magnetic order is undecided, since a rougher run with opposed spins, which are slight within the atomic spheres, ended near or below parallel spins and wasn't followed up. DFT often gives a metal weak moments that the real one lacks, so this one's may not be real."]}, "run_times": {"this_calculation": ["r²SCAN single point (4 atoms, 144 k-points, spin-polarised, light settings): 9 s on 4 vCPUs (Intel Xeon).", "r²SCAN single point with exchange couplings, stopped by an error (4 atoms, 1,296 k-points, spin-polarised): 50 s on 16 vCPUs (Intel Xeon).", "Together these used 14 vCPU-minutes."]}}